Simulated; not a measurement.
{"formula": "ZrTaCr", "space_group": "Imma", "property": "plasma frequency and Fermi velocity", "method": {"name": "r²SCAN", "program": "The DFT code and BoltzTraP2 26.3.1", "known_error": "In our tests on 28 metals, its plasma frequencies missed the measured ones by 13% in the median and were mostly too high, most of all in the magnets Fe and FeSn, at 1.7 and 2.6 times the measured."}, "notes": ["BoltzTraP2 interpolated the bands from 1357 irreducible k-points. The sums over the Fermi surface are at 300 K, without spin–orbit coupling. The plasma frequency is Drude's, unscreened. All electrons are taken to have one mean free path λ, which isn't calculated. Correlations that make electrons heavier are left out.", "These are the figures of the magnetic order that is given, and can change much with that order.", "The remaining notes are on the crystal's structure and ground state.", "r²SCAN puts the magnetic metals Cr, Fe and Co too low in energy beside many of their compounds, so one that has been made can seem unstable, most of all where that element is among its competing phases.", "r²SCAN can give a metal moments that are too large, or that the real one lacks, and can choose the wrong order."], "structure": {"cell": {"a": 5.283, "b": 5.545, "c": 7.52}, "sites": [["Zr", "4e", 0, 0.25, 0.6252], ["Ta", "4a", 0, 0, 0], ["Cr", "4c", 0.25, 0.25, 0.25]], "relaxed_in": "r²SCAN", "starting_structure": "a guess, made by putting other elements into a known structure and scaling its cell"}, "values": {"plasma_frequency_eV": 3.3, "rms_fermi_velocity_1e5_m_per_s": 2.69, "resistivity_times_mean_free_path_1e-16_ohm_m2": 13.2, "lowest_plasma_frequency_eV": 3.14, "highest_plasma_frequency_eV": 3.52, "resistivity_times_mean_free_path_along_best_axis_1e-16_ohm_m2": 12.3, "resistivity_times_mean_free_path_along_worst_axis_1e-16_ohm_m2": 13.7}, "ground_state": {"method": "r²SCAN", "program": "dft", "energy_above_hull_meV_per_atom": 81, "magnetic_order": "antiferromagnetic"}, "notes_on_the_results": {"notes": ["The plasma frequency is 3.52 eV along c, 3.24 along b and 3.14 along a, with a root mean square of 3.30. On their own k-mesh, these sums have 1.06 states per eV and atom at the Fermi level.", "The resistivity times λ is 12.3 × 10⁻¹⁶ Ω m² along c, 13.7 along b and 13.7 along a, with a harmonic mean of 13.2."]}, "run_times": {"this_property": ["r²SCAN single point with band energies, 6 runs (6 atoms, 800 k-points, spin-polarised): from 19 s (bands at 205 k-points) to 29 s (bands at 679 k-points) on 16 vCPUs (AMD EPYC), summing to 2.5 min.", "BoltzTraP2, band interpolation and Boltzmann transport, 3 runs (6 atoms, 14 bands): from 7 s (205 irreducible k-points) to 12 s (1,357 irreducible k-points) on 4 vCPUs (Intel Xeon), summing to 28 s.", "Together these used 41 vCPU-minutes."]}}